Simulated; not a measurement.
{"formula": "Tm3Ni6Ga2", "space_group": "Im-3m", "property": "Bader charges", "method": {"name": "r²SCAN, with Bader's analysis of the density", "program": "our DFT code", "known_error": "In our tests on ten compounds of lanthanides with 4f in the core, our DFT code's charge on the lanthanide was 0.03 to 0.08 e higher than VASP's, and no other element's differed by more."}, "notes": ["A Bader charge is not an oxidation state: in a salt it's usually smaller, and in an alloy it also counts how the atoms share the space.", "Our own script averages the atoms' charges, and gives any maximum of the density on a bond between two like atoms of a non-metal or metalloid to those atoms.", "Electrons between the atoms, as in an electride, count as an atom's unless the density has a maximum there.", "The remaining notes are on the crystal's structure and ground state.", "Tm is calculated as trivalent, with its 4f electrons held in the core, so their moment and levels are left out. Its PAW file is pslibrary's, regenerated with an added f projector that was set by agreement with VASP."], "structure": {"cell": {"a": 8.746}, "sites": [["Tm", "12e", 0.2932, 0, 0], ["Ni", "24h", 0, 0.3366, 0.3366], ["Ga", "8c", 0.25, 0.25, 0.25]], "relaxed_in": "r²SCAN", "starting_structure": "a calculated one from the Materials Project"}, "values": {"mean_charges_e": {"Tm": 1.34, "Ni": -0.57, "Ga": -0.29}, "mean_basin_volumes_Å3": {"Tm": 16.9, "Ni": 13.8, "Ga": 16.6}}, "ground_state": {"method": "r²SCAN", "program": "our DFT code", "energy_above_hull_meV_per_atom": 0, "magnetic_order_without_4f_moments": "none"}, "run_times": {"this_property": ["Our DFT code, r²SCAN single point with Bader charges (22 atoms, 7×7×7 k-mesh): 65 s on 4 vCPUs (AMD EPYC)."]}}